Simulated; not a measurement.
{"title": "Selective deposition: the packing of a layer of EtOH [ethanol] on bare Cu(111)", "series": [{"series": "Selective deposition: a layer of EtOH [ethanol] on each surface", "what_changes": "the surface"}, {"series": "Selective deposition: a layer of each inhibitor on bare Cu(111)", "what_changes": "the inhibitor"}], "layer": "a layer of C₂H₅O from EtOH, held by O–Cu bonds", "equation": "EtOH → C₂H₅O* + ½ H₂", "notation": "A star marks what is bound to the surface.", "method": {"slab": "The slab was cut from the bulk crystal, with 4 atomic layers. The lowest 2 are held at the bulk's places. Its pattern was then repeated in a wider cell. For this record DFT relaxed all but the 54 held atoms of the slab's 108 (Cu₁₀₈), in a periodic cell of 13.08 by 13.08 Å at 120° (1.48 nm²) that is 25 Å high.", "dft": "Plane-wave PAW DFT, with a cutoff of 540 eV (around which the plane waves fade out), a 2×2 mesh of k-points shifted from Γ by 0.5 and 0.5 of a step, Gaussian smearing of 0.2 eV and a dipole correction. Each gas is one molecule in a box, at the same cutoff. Structures were converged on r²SCAN+rVV10's own forces, nearly always to 0.04 eV/Å, and to 0.1 unless a doubt says otherwise, by our optimiser, in which a learned potential only chooses the next point. Each energy is then a single point with a search for lower electronic states, magnetic ones included. The values in optB88-vdW, rev-vdW-DF2 and RPBE are such single points on r²SCAN+rVV10's structures, and not those methods' own minima or saddles. RPBE has no dispersion term, so can put a state that dispersion binds, as it does a large adsorbed molecule, far too high.", "form": "Its form is the product of a first reaction on the clean face: scission of its O–H bond. The hydrogen that it leaves on the face is taken to go as H₂, with no barrier calculated. The fragment may well go on to lose more, which this layer leaves out.", "search": "Molecules were added one at a time, from 789 starts in all, which the potential PET-MAD (PET-MAD-S 1.6, learned from r²SCAN without spin), with D3(BJ) added, relaxed and ranked. The molecules could change their sites, and evenly spaced starts were tried too. The best were also annealed from 450 K with a second learned potential. At each listed coverage DFT took a few steps from the best few of each search, and relaxed the lowest. A lower packing may exist."}, "known_errors": ["This method's transition states missed our check against measurements: r²SCAN+rVV10 put 18 of 19, mostly of small molecules on silicon and metals, lower against the gas than experiments do, and was off by 0.38 eV on average (76% of their mean size, or 3.7 decades in a rate at 250 °C), and rev-vdW-DF2 by 0.30 eV (59%). A second check judged r²SCAN+rVV10's mean errors by pass marks that we fixed beforehand. Its measurements are mostly of small molecules, and its desorptions mostly of weakly bound ones, near 200 K. The 55 free-energy barriers to desorption from metals were 22% off, mostly too high, which passes, but is no better than guessing one value for all (rev-vdW-DF2 was 30% off, mostly too low, and misses). Without Au and Ag r²SCAN+rVV10's error is 32%, which would miss. The 31 on bare oxides and graphite were 18% off, which passes (rev-vdW-DF2 was 29% off, and misses). The 20 prefactors of desorption were 1.5 decades off, mostly too high, which only just passes, but is no better than guessing one value for all. The 16 free-energy barriers to a first reaction on metals were 26% off, mostly too low, which misses (rev-vdW-DF2 was 26% off, mostly too low, and misses). The 14 free-energy barriers to a layer's decomposition on metals were 51% off, mostly too high, which misses, and is no better than guessing one value for all (rev-vdW-DF2 was 50% off, and misses). The worst was four times too high, in a perfect layer that left its fragments no free site, and 3 more layers gave no value. The 10 chances that a precursor reacts at a collision were 4.2 decades off, too high in 8, which misses, and is no better than guessing one value for all (rev-vdW-DF2 was 4.0 decades off, too high in 8, and misses). About half of those references are our estimates from the dose that saturates a face, whereas the calculation is for its best site. The 12 chances that H₂ or CH₄ reacts at a collision with a metal were 1.6 decades off, too high in 12, which passes (rev-vdW-DF2 was 1.0 decades off, too high in 10, and passes). The 43 full layers' densities were 27% off, which misses. On metals the outcome was right for 42 of 43 molecules that react on heating, and 18 of 27 that leave whole, which misses. Another 5 of its slowest cases hadn't ended. No rate was checked for a precursor of Mo, Ru or Hf, on a native oxide, or for any precursor on a layer.", "Of 30 random early layers that were searched again, twice as hard and from another seed, 28 (nine on conductors) were compared in r²SCAN+rVV10, as the other two had since been given another form. The full layer's count changed in 10 (36%), by one molecule in seven and by two in three, so its density is rough. At the same coverage the mean energy of adding moved by 0.05 eV on average (4% of its mean size), either way. The first molecule's moved by over 0.1 eV in five, and by 0.69 eV (32%) at most.", "Every molecule takes one form, that of the first on the clean face, and counts only if it lies about as close to the face as that. Later reactions, such as further bonds to the face or cross-links, are left out, as are the barriers to adding each molecule. The cell holds a whole number of molecules, so the density comes in steps of 0.67 per nm². A real layer has disorder and gaps that so small a cell can't show.", "Energies are electronic ones, extrapolated to no smearing, with no zero-point, thermal or entropy terms and no spin–orbit coupling. They hold for this slab and coverage, and the slab's size wasn't varied for this case.", "These are calculated steps on ideal slabs, and no forecast of whether or where a film grows, even where the methods agree. A rule that we built on such steps called 22 of 50 published cases of selective deposition rightly (44%), where always saying “no selectivity” gets 25."], "coverages": {"about": "An energy of adding is the equation's, for each molecule that was added since the row before, and is negative where that is favourable. Heights are those of each molecule's top atom above the clean face's four highest heavy atoms. The hidden share and the widest opening (a circle's diameter) are of the molecules' van der Waals spheres, seen from straight above. The spacing is the mean distance to the nearest molecule's foot. Charges are Bader's, for each molecule's largest fragment. All but the energies are r²SCAN+rVV10's.", "in_order": [{"molecules": 0, "per_nm2": 0.0, "dipole_e_Å": 0.01, "work_function_eV": 4.95}, {"molecules": 1, "per_nm2": 0.7, "energy_of_adding_eV": {"r²SCAN+rVV10": -0.61, "rev-vdW-DF2": -0.32, "optB88-vdW": -0.41, "RPBE": 0.53}, "bonds_to_the_face": {"O–Cu": {"for_each_molecule": 3.0, "mean_Å": 1.99}}, "heights_Å": [4.3], "spacing_Å": 13.1, "hidden_share": 0.12, "widest_opening_Å": 10.1, "charge_e": -0.58, "dipole_e_Å": 0.34, "work_function_eV": 4.55}, {"molecules": 2, "per_nm2": 1.3, "bonds_to_the_face": {"O–Cu": {"for_each_molecule": 3.0, "mean_Å": 2.0}}, "heights_Å": [4.3, 4.3], "spacing_Å": 4.4, "hidden_share": 0.24, "widest_opening_Å": 8.1, "charge_e": -0.59, "dipole_e_Å": 0.61, "work_function_eV": 4.22}, {"molecules": 3, "per_nm2": 2.0, "bonds_to_the_face": {"O–Cu": {"for_each_molecule": 3.0, "mean_Å": 2.01}}, "heights_Å": [4.3, 4.3, 4.3], "spacing_Å": 4.4, "hidden_share": 0.37, "widest_opening_Å": 6.5, "charge_e": -0.6, "dipole_e_Å": 0.84, "work_function_eV": 3.94}, {"molecules": 4, "per_nm2": 2.7, "bonds_to_the_face": {"O–Cu": {"for_each_molecule": 3.0, "mean_Å": 2.01}}, "heights_Å": [4.3, 4.3, 4.3, 4.4], "spacing_Å": 4.5, "hidden_share": 0.49, "widest_opening_Å": 6.5, "charge_e": -0.61, "dipole_e_Å": 1.04, "work_function_eV": 3.69}, {"molecules": 5, "per_nm2": 3.4, "bonds_to_the_face": {"O–Cu": {"for_each_molecule": 3.0, "mean_Å": 2.01}}, "heights_Å": [4.3, 4.3, 4.3, 4.3, 4.3], "spacing_Å": 4.3, "hidden_share": 0.61, "widest_opening_Å": 4.7, "charge_e": -0.61, "dipole_e_Å": 1.21, "work_function_eV": 3.48}, {"molecules": 6, "per_nm2": 4.0, "bonds_to_the_face": {"O–Cu": {"for_each_molecule": 3.0, "mean_Å": 2.02}}, "heights_Å": [4.3, 4.3, 4.3, 4.3, 4.3, 4.4], "spacing_Å": 4.4, "hidden_share": 0.73, "widest_opening_Å": 2.9, "charge_e": -0.62, "dipole_e_Å": 1.35, "work_function_eV": 3.3}, {"molecules": 7, "per_nm2": 4.7, "is": "the full layer", "bonds_to_the_face": {"O–Cu": {"for_each_molecule": 3.0, "mean_Å": 2.03}}, "heights_Å": [4.2, 4.3, 4.3, 4.3, 4.3, 4.4, 4.4], "spacing_Å": 3.9, "hidden_share": 0.85, "widest_opening_Å": 1.5, "charge_e": -0.62, "dipole_e_Å": 1.43, "work_function_eV": 3.2}, {"molecules": 8, "per_nm2": 5.4, "is": "one more than the full layer", "bonds_to_the_face": {"O–Cu": {"for_each_molecule": 3.0, "mean_Å": 2.04}}, "heights_Å": [4.2, 4.3, 4.3, 4.3, 4.3, 4.3, 4.4, 4.6], "spacing_Å": 3.9, "hidden_share": 0.94, "widest_opening_Å": 1.0, "charge_e": -0.62, "dipole_e_Å": 1.47, "work_function_eV": 3.15}]}, "full_layer": {"criterion": "By our own criterion the layer is full once further molecules would each gain over 0.5 eV less than the first, on average. That is the least limit that we use.", "molecules": 7, "per_nm2": 4.7, "count_by_each_method_among_the_listed_coverages": {"r²SCAN+rVV10": 7, "rev-vdW-DF2": 7, "optB88-vdW": 8, "RPBE": 6}}, "values": [{"quantity": "the energy of adding the first molecule", "eV": {"r²SCAN+rVV10": -0.61, "rev-vdW-DF2": -0.32, "optB88-vdW": -0.41, "RPBE": 0.53}, "agreement": "The slab's 3 methods with dispersion agree on the sign, and span 0.29 eV, or 48% of r²SCAN+rVV10's value. RPBE, without dispersion, has the opposite sign to r²SCAN+rVV10."}, {"quantity": "the mean energy of adding a molecule, up to the full layer", "eV": {"r²SCAN+rVV10": -0.51, "rev-vdW-DF2": -0.23, "optB88-vdW": -0.35, "RPBE": 0.72}, "agreement": "The slab's 3 methods with dispersion agree on the sign, and span 0.28 eV, or 55% of r²SCAN+rVV10's value. RPBE, without dispersion, has the opposite sign to r²SCAN+rVV10."}], "notes": ["On a 3×3 mesh of k-points, r²SCAN+rVV10 moves the first molecule's energy by +0.00 eV (1%).", "On a 3×3 mesh of k-points, r²SCAN+rVV10 moves the full layer's mean energy by +0.00 eV (1%)."], "structure": {"about": "The full layer as r²SCAN+rVV10 relaxed it, in Å, without the hydrogens on carbon. The vacuum lies along +z.", "cell_in_the_plane": [[13.08, 0.0], [-6.54, 11.33]], "molecules": ["C 4.53 2.54 15.35; C 3.60 1.43 14.93; O 3.62 1.26 13.52", "C 0.06 5.26 15.41; C 1.47 5.04 14.90; O 1.49 5.04 13.48", "C -2.55 8.56 15.29; C -1.15 9.02 14.94; O -0.89 8.84 13.56", "C -4.54 2.60 15.34; C -3.09 2.61 14.93; O -2.95 2.52 13.52", "C -6.74 6.04 15.34; C -5.32 6.39 14.93; O -5.15 6.28 13.52", "C 6.95 11.14 15.31; C 5.92 10.10 14.92; O 5.77 10.04 13.51", "C 2.20 10.24 15.45; C 2.48 8.83 14.96; O 2.38 8.77 13.55"], "atoms_of_the_face_that_they_are_bonded_to": "Cu -1.41 2.51 12.19; Cu 0.69 3.72 12.17; Cu 3.00 5.00 12.17; Cu 2.89 2.52 12.12; Cu 7.22 4.95 12.18; Cu -5.78 10.06 12.16; Cu 2.86 -0.06 12.18; Cu 5.15 1.26 12.19; Cu 9.42 3.79 12.13; Cu -1.48 10.09 12.12; Cu 9.39 1.22 12.18; Cu -3.60 6.28 12.19; Cu -1.50 7.49 12.19; Cu 0.74 8.82 12.24; Cu 2.89 10.11 12.13; Cu 11.61 0.02 12.14; Cu 0.69 6.29 12.13; Cu 2.94 7.48 12.14; Cu 5.07 8.72 12.15; Cu 7.25 7.55 12.12"}, "run_times": ["search for a layer's packing with the learned potential PET-MAD and D3(BJ), 11 runs (116 to 196 atoms): 301 to 987 s each on 32 vCPUs (AMD EPYC, Intel Xeon).", "r²SCAN+rVV10 relaxation, with the learned potential PET-MAD choosing the steps, 3 runs (108 to 156 atoms): 184 to 418 s each on 16 vCPUs (AMD EPYC).", "r²SCAN+rVV10 single point, with a search for lower electronic states, 13 runs (108 to 188 atoms): 829 to 1,886 s each on 16 vCPUs (AMD EPYC, Intel Xeon).", "anneals by molecular dynamics, and relaxations with a learned potential, and not DFT, 10 runs (116 to 188 atoms): 42 to 159 s each on one shared H100.", "r²SCAN+rVV10 start of a relaxation, with the learned potential PET-MAD choosing the steps, 50 runs (116 to 188 atoms): 152 to 779 s each on 16 vCPUs (AMD EPYC, Intel Xeon).", "r²SCAN+rVV10 relaxation of a molecule in the DFT code, with the learned potential PET-MAD choosing the steps, 2 runs (2 to 9 atoms): 11 to 31 s each on 8 vCPUs (AMD EPYC).", "r²SCAN+rVV10 single point of a molecule in the DFT code, with a search for lower electronic states, 2 runs (2 to 9 atoms): 17 to 20 s each on 8 vCPUs (AMD EPYC).", "search for a layer's weakest molecule with the learned potential PET-MAD and D3(BJ) (164 atoms): 57 s on 16 vCPUs (AMD EPYC).", "rev-vdW-DF2 single point, with a search for lower electronic states, 10 runs (108 to 172 atoms): 419 to 784 s each on 16 vCPUs (AMD EPYC, Intel Xeon).", "optB88-vdW single point, with a search for lower electronic states, 10 runs (108 to 172 atoms): 466 to 867 s each on 16 vCPUs (AMD EPYC, Intel Xeon).", "RPBE single point, with a search for lower electronic states, 10 runs (108 to 172 atoms): 511 to 756 s each on 16 vCPUs (AMD EPYC).", "rev-vdW-DF2 single point of a molecule in the DFT code, with a search for lower electronic states, 2 runs (2 to 9 atoms): 14 to 18 s each on 8 vCPUs (AMD EPYC).", "optB88-vdW single point of a molecule in the DFT code, with a search for lower electronic states, 2 runs (2 to 9 atoms): 14 to 16 s each on 8 vCPUs (AMD EPYC).", "RPBE single point of a molecule in the DFT code, with a search for lower electronic states, 2 runs (2 to 9 atoms): 9 to 15 s each on 8 vCPUs (AMD EPYC).", "r²SCAN+rVV10 single point, with a search for lower electronic states, 3 runs (108 to 164 atoms): 838 to 909 s each on 32 vCPUs (AMD EPYC)."]}